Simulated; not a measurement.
{"formula": "Sr4CaCr2O6S2", "space_group": "P-4m2", "property": "a calculation that gave no result", "of": {"calculation": "magnetocrystalline anisotropy", "settings": {"functional": "r2SCAN", "self-consistent": false}}, "method": {"name": "magnetocrystalline anisotropy, for the crystal as relaxed in r²SCAN", "program": "dft"}, "notes": ["The remaining notes are on the crystal's structure and ground state.", "r²SCAN can choose the wrong magnetic order, or give one to a crystal that really has none."], "caution": "The crystal's structure or ground state is in some doubt; see the notes after the results.", "structure": {"cell": {"a": 3.913, "c": 16.397}, "sites": [["Sr", "2g", 0, 0.5, 0.2062], ["Sr", "2g", 0, 0.5, 0.4179], ["Ca", "1a", 0, 0, 0], ["Cr", "2g", 0, 0.5, 0.6817], ["O", "2e", 0, 0, 0.3034], ["O", "2f", 0.5, 0.5, 0.3036], ["O", "2g", 0, 0.5, 0.5671], ["S", "2g", 0, 0.5, 0.8857]], "relaxed_in": "r²SCAN", "starting_structure": "a calculated one from the Materials Project"}, "ground_state": {"method": "r²SCAN", "program": "dft", "energy_above_hull_meV_per_atom": 80, "magnetic_order": "antiferromagnetic"}, "notes_on_the_results": {"notes": ["The anisotropy is not settled, since the spins' response to spin–orbit coupling comes out unstable. An unstable response may be the method's fault, or the calculated collinear order may be no minimum.", "The remaining notes are on the crystal's structure and ground state.", "Without a U, the gap in r²SCAN of a compound with moments on an open d shell can be several times too narrow."]}, "run_times": {"this_calculation": ["r²SCAN single point with force-theorem magnetic anisotropy, stopped by an error, 3 runs (30 atoms, 16 k-points, spin-polarised): 99 s to 3.0 min each on 16 vCPUs (AMD EPYC), summing to 6.8 min."]}}